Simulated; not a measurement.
{"formula": "K2Na2IrO4", "space_group": "P2_1/c", "property": "surface energy and band edges", "of": {"face": "(1 0 -2)", "termination": "K, with Na at 0.11 Å beneath it as cut"}, "method": {"name": "r²SCAN on a slab, with HSE06 for the band edges that are marked so", "program": "dft", "known_error": "Magnets with a gap are untested, and on ten faces of other crystals ionisation energies were on average 0.8 eV too low in r²SCAN and 0.4 eV off in HSE06, and up to 1.7 and 1.1 too low."}, "notes": ["The slab was started in the crystal's magnetic order, and no other was tried at the face.", "The band edges are the crystal's own, and leave out the face's states in the gap.", "The moments are sizes, for each element's outermost atoms, however deep those lie. Each is within a sphere whose radius is about 0.4 of its atom's shortest bond, so a change in that bond at the face changes the value by that alone.", "The cut breaks 12.0 K–O (2.65 to 2.89 Å) and 6.0 Na–O (2.36 to 2.40 Å) bonds per nm², for the two new faces together.", "The slab's atoms weren't shaken in DFT, so any distortion that orders the orbitals at the face may have been missed. In our tests with a U on six faces whose ions have a choice of orbitals, shaking lowered two surface energies, by 12 and 23%.", "The slab is bare and stoichiometric. A learned potential (PET-OMat) chose its cut and starting positions, from which r²SCAN relaxed it, with its middle held. A reconstruction may have been missed.", "The remaining notes are on the crystal's structure and ground state.", "With spin–orbit coupling a gap in r²SCAN is usually too narrow, so it needn't be nearer the real one than the gap without.", "The magnetic orders were compared without spin–orbit coupling, which is strong on Ir, and can change which is lowest.", "r²SCAN can choose the wrong magnetic order, or give one to a crystal that really has none."], "caution": "The crystal's structure or ground state is in some doubt; see the notes after the results.", "structure": {"cell": {"a": 5.986, "b": 11.111, "c": 9.306, "beta": 112.91}, "sites": [["K", "4e", 0.1548, 0.133, 0.2789], ["K", "4e", 0.1657, 0.6377, 0.0027], ["Na", "4e", 0.0668, 0.1081, 0.9069], ["Na", "4e", 0.4313, 0.6128, 0.405], ["Ir", "4e", 0.4862, 0.13, 0.7297], ["O", "4e", 0.2168, 0.0346, 0.7243], ["O", "4e", 0.2415, 0.7248, 0.7603], ["O", "4e", 0.2789, 0.2314, 0.5671], ["O", "4e", 0.2983, 0.5348, 0.5994]], "relaxed_in": "r²SCAN", "starting_structure": "a calculated one from the Materials Project", "slab": {"atoms": 216, "thickness_A": 25.7, "surface_cell": {"a": 11.11, "b": 11.97, "gamma": 90.0}}}, "values": {"surface_energy_J_per_m2": 0.49, "ionisation_energy_eV": 2.63, "electron_affinity_eV": 1.42, "ionisation_energy_hse06_eV": 3.51, "electron_affinity_hse06_eV": 0.96, "gap_at_face_eV": 1.1, "filled_surface_states_above_valence_top_eV": 0.11, "tensile_surface_stress_averaged_over_directions_N_per_m": 0.1, "outer_atoms_move_out_from_slab_middle_A": {"K": -0.27}, "moment_within_spheres_of_topmost_atoms_μB": {"Ir": 1.16}, "their_moment_within_spheres_in_the_crystal_μB": {"Ir": 1.18}}, "ground_state": {"method": "r²SCAN", "program": "dft", "energy_above_hull_meV_per_atom": 0, "magnetic_order": "antiferromagnetic"}, "notes_on_the_results": {"notes": ["The values leave out spin–orbit coupling, which takes the crystal's gap from 1.21 to 1.07 eV, and can move both band edges.", "Another cut of this face gives 0.45 J/m².", "The remaining notes are on the crystal's structure and ground state.", "The ground state's band edges weren't searched for again with spin–orbit coupling, so its gap with that may be too wide.", "Without a U, the gap in r²SCAN of a compound with moments on an open d shell can be several times too narrow."]}, "run_times": {"this_property": ["The learned potential PET-OMat, first guess at the structure, which DFT may not use (72 atoms): 12 s on 4 vCPUs (AMD EPYC).", "The learned potential PET-OMat, screening and relaxations of candidate slabs, 5 runs: from 15 s (at most 96 atoms) to 9.6 min (at most 200 atoms, 6 faces) on 16 vCPUs, summing to 21 min.", "r²SCAN relaxation in a fixed cell, 8 runs (spin-polarised, cell with vacuum): from 97 s (72 atoms, 4 k-points, 9 steps) to 6.7 min (216 atoms, 4 k-points, 4 steps) on 16 vCPUs (AMD EPYC), summing to 34 min.", "r²SCAN single point, 15 runs (spin-polarised): from 25 s (72 atoms, 12 k-points) to 5.0 min (216 atoms, 4 k-points, cell with vacuum) on 16 vCPUs (AMD EPYC), summing to 35 min.", "r²SCAN single point with band energies, 5 runs (spin-polarised): from 17 s (72 atoms, 6 k-points, bands at 1 k-point) to 14 min (216 atoms, 4 k-points, bands at 12 k-points, cell with vacuum) on 16 vCPUs (AMD EPYC), summing to 42 min.", "HSE06 single point with band energies (72 atoms, 4 k-points, bands at 3 k-points, spin-polarised): 68 s on 32 vCPUs (AMD EPYC).", "HSE06 single point, 2 runs (144 atoms, 4 k-points, spin-polarised, cell with vacuum): 14 to 16 min each on 32 vCPUs (Intel Xeon).", "HSE06 single point, 2 runs (4 k-points, spin-polarised, cell with vacuum): 5.0 min (72 atoms) and 23 min (144 atoms) on 16 vCPUs (AMD EPYC).", "Together these used 60 vCPU-hours.", "These runs were for 4 cuts of its faces together."]}}